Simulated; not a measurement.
{"formula": "BaNpO4(OH)·H2O", "space_group": "P-1", "property": "Mössbauer parameters", "of": {"nucleus": "237Np"}, "method": {"name": "r²SCAN", "program": "dft", "known_error": "In our tests its isomer shifts missed 6 measured ones by 6 mm/s on average, of a range of 92."}, "notes": ["The parameters are for atoms at rest. They are calculated with harder PAW data than usual. Velocities are for the γ ray of 59.54 keV. The coupling is eQVzz, for the ground level's tabulated quadrupole moment Q of +3886 mb (Stone, IAEA, INDC(NDS)-0833, 2021). A site's number counts its element's sites in the structure's order.", "The isomer shift is against NpAl₂, from the density at the nucleus by a straight line that is fitted to the measured shifts of 6 sites. So few sites, of which only one is in a metal, make the known error itself unsure. The one of Np(VI) was missed by 16 mm/s when it was left out of the fit. We haven't compared this nucleus's calculated couplings with measured ones.", "Spin–orbit coupling is left out, which can move the gradients at and beside Np. In our tests it moved some heavy elements' by next to nothing, and Bi's in Bi₂Se₃ by over half.", "The remaining notes are on the crystal's structure and ground state.", "Where empty 5f levels set the gap, that in r²SCAN can be far narrower than a hybrid functional's, and we haven't tested it against measurement.", "With spin–orbit coupling a gap in r²SCAN is usually too narrow, so it needn't be nearer the real one than the gap without."], "structure": {"cell": {"a": 6.79, "b": 7.009, "c": 7.406, "alpha": 89.58, "beta": 65.52, "gamma": 66.42}, "sites": [["Ba", "2i", 0.2089, 0.4601, 0.167], ["Np", "1a", 0, 0, 0], ["Np", "1h", 0.5, 0.5, 0.5], ["O", "2i", 0.0754, 0.2341, 0.9799], ["O", "2i", 0.2108, 0.4918, 0.54], ["O", "2i", 0.2475, 0.8418, 0.0712], ["O", "2i", 0.2938, 0.8658, 0.6585], ["O", "2i", 0.3207, 0.0808, 0.3245], ["O", "2i", 0.4648, 0.4384, 0.7554], ["H", "2i", 0.2667, 0.9543, 0.5612], ["H", "2i", 0.3443, 0.964, 0.2354], ["H", "2i", 0.4774, 0.061, 0.3121]], "relaxed_in": "r²SCAN", "starting_structure": "a calculated one from the Materials Project"}, "values": {"sites": {"Np1": {"isomer_shift_mm_per_s": -78, "quadrupole_coupling_mm_per_s": -128.89, "Vzz_1e21_V_per_m2": -65.9, "asymmetry": 0.27, "Vzz_axis": "at 80° to its shortest bond (to O)"}, "Np2": {"isomer_shift_mm_per_s": -78, "quadrupole_coupling_mm_per_s": -125.45, "Vzz_1e21_V_per_m2": -64.1, "asymmetry": 0.34, "Vzz_axis": "at 85° to its shortest bond (to O)"}}, "mean_isomer_shift_mm_per_s": -78}, "ground_state": {"method": "r²SCAN", "program": "dft", "energy_above_hull_meV_per_atom": 30, "magnetic_order": "none"}, "run_times": {"this_property": ["r²SCAN single point with electric field gradients (22 atoms, 144 k-points, 800 eV cutoff): 42 s on 16 vCPUs (AMD EPYC)."]}}